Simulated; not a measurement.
{"formula": "PdV2Se2S4", "space_group": "C2/m", "property": "optical response and colour of a metal", "method": {"name": "r²SCAN+rVV10", "program": "dft", "known_error": "In our tests on 21 metals, its reflectance near 633 nm missed the measured one by 4 percentage points in the median, but by 19 to 28 in copper, TiN and AuAl₂, and in an earlier test by 38 in VN."}, "notes": ["The spectrum is that of independent particles, without local fields or spin–orbit coupling. The free electrons' damping isn't calculated, but taken as 0.1 eV. The transitions between bands are smeared by 0.1 eV, and their lifetimes, which would smooth peaks and dips, are left out.", "A reflectance is a flat surface's at normal incidence, and the colour is that of its mirror reflection in daylight. They and ε are means over polarisations. The film is free-standing and has that mean ε, and the sunlight is AM1.5G. The sphere is far smaller than the wavelength, and a value for a range is a mean over photon energy.", "Local fields would change ε most for light polarised perpendicular to its layers.", "The lowest plasmon is taken as the first energy at which ε₁ rises through zero with an ε₂ under 2, or under 5 if that zero is sharp. The strongest peak of energy loss can lie far higher."], "values": {"unscreened_plasma_energy_of_free_electrons_eV": 2.1, "least_unscreened_plasma_energy_over_polarisations_eV": 0.59, "polarisation_of_plasmon_and_onset": "in the direction in which the crystal conducts best", "lowest_plasmon_eV": 7.36, "interband_onset_eV": null, "reflectance_percent": {"450 nm": 40, "550 nm": 40, "633 nm": 42, "650 nm": 42}, "permittivity_at_633_nm": {"ε1": 11, "ε2": 12}, "interband_ε2": {"0.5 eV": 9.8, "0.75 eV": 15, "1 eV": 12, "1.25 eV": 8.1, "1.5 eV": 10, "2 eV": 13, "3 eV": 15, "5 eV": 7.8}, "colour_CIELAB": {"L*": 70, "a*": 1, "b*": 0, "C*": 1}, "sunlight_absorbed_by_an_opaque_piece_percent": 58, "daylight_through_a_10_nm_film_percent": 33, "width_of_hyperbolic_range_eV": 0.08, "absorption_of_a_small_sphere_in_water_um2_per_um3": {"400 to 700 nm": 9.9, "700 to 1350 nm": 3.9}, "mean_interband_ε2_from_800_to_2500_nm": 11}, "structure": {"cell": {"a": 12.115, "b": 3.119, "c": 9.656, "beta": 114.44}, "sites": [["Pd", "2a", 0, 0, 0], ["V", "4i", 0.322, 0, 0.7046], ["Se", "4i", 0.0054, 0, 0.2563], ["S", "4i", 0.2096, 0, 0.1325], ["S", "4i", 0.3255, 0, 0.4505]], "relaxed_in": "r²SCAN+rVV10", "starting_structure": "a calculated one from the Open Quantum Materials Database"}, "ground_state": {"method": "r²SCAN+rVV10", "program": "dft", "energy_above_hull_meV_per_atom": 97, "magnetic_order": "none"}, "notes_on_the_results": {"notes": ["The free electrons' plasma energy is 2.10 eV (3.3 along b, 1.4 at 37° from c and 0.6 at 13° from a). The plasmon is given for light polarised in the direction in which the crystal conducts best. That polarisation's ε₁ first rises through zero at 0.61 eV, but with an ε₂ of 27 that is too damped to count as a plasmon. The lowest zero that is sharp, or has little loss, is the plasmon at 7.36 eV.", "Up to 8 eV, the mean ε₂ of the transitions between bands has local peaks of 15 at 0.8 eV and 15 at 3.1 eV. For light polarised in the direction in which the crystal conducts best, the ε₂ of the transitions between bands is already over 1 at 0.3 eV, the lowest energy that is looked at, so no onset is given. A clear window, in which it stays under 1 just above the plasmon, is looked for only where the plasmon lies under 5 eV.", "At 633 nm, by axis, ε is 5.1 + 14i along b, 14 + 5.4i at 16° from a and 15 + 18i at 41° from c. Depending on the polarisation, the reflectance runs from 35 to 48%, a contrast of 13 points.", "The absorption of a small sphere of it in water has no strong, clear peak between 0.5 and 5 eV, but rises to 58 μm² per μm³ by 5 eV. The sphere's plasmon needs ε₁ near −3.5 and a small ε₂.", "From 0.3 eV, the lowest energy that is looked at, to 0.38 eV the crystal is hyperbolic: ε₁ is negative for one polarisation and positive for another, and in both larger in size than ε₂. The loss matters least at 0.30 eV, where ε is −73 + 49i along b and 9.4 + 2.4i at 4° from a. Its upper end is set by the negative ε₁, and just beyond it ε is −32 + 33i along b."]}, "run_times": {"this_property": ["r²SCAN+rVV10 single point with independent-particle optics (9 atoms, 400 k-points, 115 bands, k·p interpolation between the k-points): 32 s on 16 vCPUs (AMD EPYC)."]}}